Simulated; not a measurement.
{"formula": "K2TlGaCl4", "space_group": "P2/m", "property": "effective masses", "method": {"name": "r²SCAN+rVV10 without spin–orbit coupling or phonons, as the bare bands' conductivity masses, averaged over each edge's carriers at 300 K", "program": "The DFT code and BoltzTraP2 26.3.1", "known_error": "We have no test on bands as narrow as its holes', whose masses depend strongly on the functional, and whose real carriers often hop as small polarons, while in our tests the electrons' masses of 12 semiconductors were 8% off HSE06's."}, "notes": ["A carrier's mass is the harmonic mean over directions.", "The distance to the next band is the least at one k-point, among the states within 0.1 eV of the edge.", "Spin–orbit coupling on its heavy atoms can change the masses markedly.", "Coordinates of k are in the reciprocal axes of the conventional cell.", "The remaining notes are on the crystal's structure and ground state.", "Without spin–orbit coupling, the gap in r²SCAN+rVV10 of a halide of Tl or Pb is typically about 10% too narrow."], "values": {"electron_mass_mₑ": 0.55, "electron_masses_by_direction_mₑ": {"along b": 0.46, "at 2° from c": 0.48, "at 2° from the normal to the bc plane": 0.82}, "electron_density_of_states_mass_mₑ": 0.54, "effective_density_of_conduction_states_at_300_K_per_cm3": 1e+19, "conduction_bottom_at": "zone-boundary point k = (0.5, 0, 0)", "distance_to_the_next_conduction_band_eV": 0.49, "hole_mass_mₑ": 6.5, "hole_masses_by_direction_mₑ": {"at 2° from a": 4.0, "along b": 6.7, "at 2° from the normal to the ab plane": 15}, "hole_density_of_states_mass_mₑ": 13, "effective_density_of_valence_states_at_300_K_per_cm3": 1.2e+21, "valence_top_at": "zone-boundary point k = (0, 0.5, 0.5)", "distance_to_the_next_valence_band_eV": 0.08}, "structure": {"cell": {"a": 7.636, "b": 4.39, "c": 7.61, "beta": 109.36}, "sites": [["K", "1a", 0, 0, 0], ["K", "1f", 0, 0.5, 0.5], ["Tl", "1e", 0.5, 0.5, 0], ["Ga", "1g", 0.5, 0, 0.5], ["Cl", "2m", 0.2447, 0, 0.7397], ["Cl", "2n", 0.2508, 0.5, 0.2585]], "relaxed_in": "r²SCAN+rVV10", "starting_structure": "a calculated one from the Alexandria database"}, "ground_state": {"method": "r²SCAN+rVV10", "program": "dft", "energy_above_hull_meV_per_atom": 106, "magnetic_order": "none"}, "run_times": {"this_property": ["r²SCAN+rVV10 single point with band energies, 5 runs (8 atoms, 36 k-points): from 5 s (bands at 320 k-points) to 19 s (bands at 72 k-points) on 16 vCPUs, summing to 50 s.", "BoltzTraP2, band interpolation and Boltzmann transport (8 atoms, 4 bands, 586 irreducible k-points): 5 s on 4 vCPUs (AMD EPYC).", "Together these used 14 vCPU-minutes."]}}